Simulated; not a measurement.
{"property": "how strain changes a hop's barrier", "host": "zinc-blende GaSb", "formula": "GaSb", "defect": "Ge on a site of Ga paired with a vacancy of Ga", "symbol": "Ge_Ga–v_Ga", "method": "Plane-wave PAW DFT, in a supercell of 256 sites with one k-point away from Γ, Gaussian smearing of 0.01 eV and no symmetry, at 0 K and without vibrations, dispersion or spin–orbit coupling. The starts are the lowest form and the highest saddle of the lowest path for long-range travel that a search with elastic bands had found in r²SCAN, without strain and with an older build. That path keeps the vacancy within 6.0 Å of the guest. r²SCAN relaxed the atoms to 0.005 eV/Å without strain, and to 0.01 at each strain of the series. The saddle, to twice those forces, came from a minimum-mode search that tested its curvature and order once but not its ends, and was mostly followed by relaxations across that mode and our own Newton steps along it. HSE06 and PBEsol each moved the atoms again, without strain. Each method has its own lattice and elastic constants, and its cutoff's middle is 450 eV in r²SCAN, 390 eV in HSE06 and 390 eV in PBEsol. Each relaxed cell was searched for lower electronic states. A strained one starts from the unstrained structure and magnetic order, so another form may come lower under strain. Dipoles come from the stress less the perfect supercell's, averaged over the defect's own symmetry. Charged formation energies have Kumagai and Oba's correction, with r²SCAN's static permittivity and its slope in the strain. Their dipoles take the band edge's own slope, in place of the program's estimated offset. A barrier is a plain difference of energies.", "known_error": "This kind missed its check against measurements. The main methods missed five measured migration volumes, all small, by 93% of their mean size on average. Only one was in a host with a gap, germanium, where r²SCAN has the right sign but over twice the size. No saddle's anisotropy was checked. A migration volume can depend on the supercell's size, mostly in oxides and Ge. In r²SCAN a larger supercell changed 13 of 77 migration volumes by over 10% and 0.5 Å³, with a median of 19% among those. Ten of them were among the 32 in oxides, and two among the five in Ge.", "definitions": "Strain and stress are positive in tension. The conventional cell's a lies along x and its b in the plane of x and y, and tensors are listed as xx, yy, zz, yz, xz and xy. The elastic dipole is minus the formation energy's slope in the strain, with the atoms' chemical potentials fixed. The relaxation volume is that energy's slope in the pressure, where 1 Å³ is 6.24 meV/GPa. It's the crystal's change of volume at a fixed number of sites. An atom's listed neighbours are only its nearest, and may leave out bonds that are over about a tenth longer. So these volumes and the series leave out the new site that a vacancy's atom may take elsewhere, which its formation volume and enthalpy would include. A charged defect's values depend on where its electrons go, and have the Fermi level tied to the valence band's top unless they name the conduction band. Where a strain splits either edge, dipoles and slopes take its mean. The barrier is the saddle's energy over the lowest form's, which needn't lie beside it, and leaves out the defect's formation. The migration dipole is the saddle's less the mean over the lowest form's orientations, and a positive migration volume means that pressure raises the barrier. Under biaxial strain the crystal is a film on the named plane with a free face, and under uniaxial stress a bar along the named direction with free sides, both by linear elasticity. Slopes are for the printed orientation under each equivalent plane or direction. The series takes at each sign the one that lowers the energy most, as if the defect could turn, and does so for the form and the saddle separately, so it gives the easiest copy of this hop, which needn't be enough for long-range travel. The barrier's slopes hold only while a strain splits the lowest form's orientations by less than kT.", "notes": ["Another saddle on the path lay within 0.15 eV of this one, and could become the highest under strain.", "This charge needn't be the stable one at a given Fermi level."], "host_crystal": {"space_group": "F-43m", "a_b_c_Å": {"r²SCAN": [6.132, 6.132, 6.132], "HSE06": [6.141, 6.141, 6.141], "PBEsol": [6.111, 6.111, 6.111]}, "volume_per_atom_Å3": {"r²SCAN": 28.82, "HSE06": 28.94, "PBEsol": 28.53}, "bulk_modulus_GPa": {"r²SCAN": 54, "HSE06": 54, "PBEsol": 48}, "elastic_constants_in_r²SCAN_GPa": {"C11": 87, "C12": 37, "C44": 44}, "band_gap_eV": {"r²SCAN": 0.42, "HSE06": 0.73}, "gap_under_pressure_meV_per_GPa": {"r²SCAN": 141.1, "HSE06": 153.1}}, "lowest_form": {"charge": -2, "net_spin_μB": 0, "structure_in_r²SCAN": {"point_group_within_0.04_Å": "m", "in_words": "One Ge has 4 Sb at 2.67 to 2.69 Å, and lies on a site of Ga, which in the perfect crystal has 4 neighbours at a mean 2.65 Å. A site of Ga, which in the perfect crystal has 4 neighbours at a mean 2.65 Å, is empty, with 4 Sb at 2.31 to 2.33 Å from its middle. The host's other largest moves are Sb by 0.35 Å, Sb by 0.33 Å, Sb by 0.33 Å and Sb by 0.32 Å.", "nearest_atoms_Å": ["Ge -1.51 -1.51 -0.04", "Sb 0.17 0.17 -1.28", "Sb 0.17 2.87 1.38", "Sb 2.84 2.84 -1.33", "Sb 2.87 0.17 1.38", "Sb -3.10 -3.10 -1.50", "Sb -3.05 -0.01 1.58", "Sb -0.01 -3.05 1.58"]}, "Bader_charges_and_volumes_in_r²SCAN": "Ge +0.00 e and 25.3 Å³; the perfect host's Ga +0.38 e and 20.9 Å³; the perfect host's Sb -0.38 e and 36.8 Å³", "elastic_dipole_eV": {"r²SCAN": [-7.0, -7.0, -7.0, -0.4, -0.4, 0.0], "HSE06": [-7.4, -7.4, -7.4, -0.4, -0.4, 0.1]}, "relaxation_volume_Å3": {"r²SCAN": -21.0, "HSE06": -22.1}, "relaxation_volume_with_the_Fermi_level_at_the_conduction_band_Å3": {"r²SCAN": -66.2, "HSE06": -71.1}}, "saddle": {"charge": -2, "net_spin_μB": 0, "structure_in_r²SCAN": {"point_group_within_0.04_Å": "m", "in_words": "One Ge lies between the sites, with 3 Sb at 2.69 to 2.83 Å, 2 Sb at 3.14 Å and 2 Ga at 3.19 Å. A site of Ga, which in the perfect crystal has 4 neighbours at a mean 2.65 Å, is empty, with 1 Sb at 2.30 Å, 2 Sb at 2.60 Å and 1 Sb at 2.78 Å from its middle. A site of Ga, which in the perfect crystal has 4 neighbours at a mean 2.65 Å, is empty, with 1 Sb at 2.26 Å, 2 Sb at 2.46 Å and 1 Sb at 2.77 Å from its middle. The host's other largest moves are Sb by 0.43 Å and Sb by 0.38 Å.", "nearest_atoms_Å": ["Ge -0.13 -0.13 0.63", "Sb 2.84 2.84 -1.75", "Sb -2.74 -2.74 -1.75", "Sb 2.96 0.14 1.11", "Sb 0.14 2.96 1.11", "Sb -2.90 0.10 1.19", "Sb 0.10 -2.90 1.19", "Sb 0.07 0.07 -2.05", "Ga -1.54 1.75 2.79", "Ga 1.75 -1.54 2.79"]}, "Bader_charges_and_volumes_in_r²SCAN": "Ge +0.22 e and 21.5 Å³", "elastic_dipole_eV": {"r²SCAN": [-9.4, -9.4, -1.9, 0.7, 0.7, -9.2], "HSE06": [-9.9, -9.9, -2.2, 0.6, 0.6, -9.4]}, "relaxation_volume_Å3": {"r²SCAN": -20.5, "HSE06": -22.0}, "relaxation_volume_with_the_Fermi_level_at_the_conduction_band_Å3": {"r²SCAN": -65.7, "HSE06": -71.1}}, "hop": {"largest_moves_between_its_ends": "Sb by (-1.4, -1.3, 0.0) Å and Ge by (-0.6, -0.7, 0.0) Å", "barrier_eV": {"r²SCAN": 1.78, "HSE06": 1.94, "PBEsol": 1.38}, "migration_dipole_eV": {"r²SCAN": [-2.4, -2.4, 5.1, 0.7, 0.7, -9.2], "HSE06": [-2.6, -2.6, 5.1, 0.6, 0.6, -9.4], "PBEsol": [-3.4, -3.4, 3.3, 0.0, 0.0, -9.6]}, "migration_volume_Å3": {"r²SCAN": 0.4, "HSE06": -0.1, "PBEsol": -3.8}, "slopes_of_the_barrier": {"meV_per_%_of_biaxial_strain": {"(0 0 1)": {"r²SCAN": 91, "HSE06": 95, "PBEsol": 98}, "(0 1 0), (1 0 0)": {"r²SCAN": -48, "HSE06": -47, "PBEsol": -31}}, "meV_per_%_of_strain_under_uniaxial_stress": {"[1 1 0]": {"r²SCAN": 139, "HSE06": 143, "PBEsol": 147}, "[1 -1 0]": {"r²SCAN": -51, "HSE06": -51, "PBEsol": -53}, "[1 0 -1], [0 1 -1]": {"r²SCAN": -16, "HSE06": -16, "PBEsol": -15}, "[0 1 1], [1 0 1]": {"r²SCAN": -30, "HSE06": -29, "PBEsol": -15}}}, "classical_rates_with_an_assumed_prefactor_of_1e13_per_s": {"at_400_°C": {"log10_of_hops_per_s": {"r²SCAN": -0.3, "HSE06": -1.5, "PBEsol": 2.7}, "factor_at_1_GPa_of_pressure": {"r²SCAN": 0.96, "HSE06": 1.0, "PBEsol": 1.5}, "range_of_the_methods_in_decades": 4.2}}}, "agreement_of_the_methods": "Each of the defect's volumes and slopes has 2 to 3 methods. Of the 11 that aren't close to zero, they differ on the sign of 1 (the migration volume), and their range is a median 8% of the largest size.", "series_in_r²SCAN": {"hydrostatic_pressure": {"volume_change_%": [-1.5, 0.0, 1.5], "pressure_GPa": [0.83, 0.0, -0.77], "lowest_form": {"mean_distance_from_Ge_to_its_4_nearest_Sb_Å": [2.674, 2.685, 2.697], "mean_distance_from_an_empty_site_of_Ga_to_its_neighbours_Å": [2.292, 2.324, 2.356]}, "saddle": {"mean_distance_from_Ge_to_its_3_nearest_Sb_Å": [2.794, 2.788, 2.788], "mean_distance_from_an_empty_site_of_Ga_to_its_neighbours_Å": [2.497, 2.529, 2.558]}, "barrier_eV": [1.781, 1.782, 1.777]}, "biaxial_strain_on_(0 0 1)_unless_another_is_named": {"strain_%": [-2.0, -1.0, 0.0, 1.0, 2.0], "stress_GPa": [-1.99, -0.96, 0.0, 0.89, 1.71], "volume_change_per_unit_strain": 1.15, "lowest_form": {"mean_distance_from_Ge_to_its_4_nearest_Sb_Å": [2.674, 2.68, 2.685, 2.691, 2.697], "mean_distance_from_an_empty_site_of_Ga_to_its_neighbours_Å": [2.273, 2.298, 2.324, 2.351, 2.382]}, "saddle": {"plane": ["(0 0 1)", "(0 0 1)", null, "(0 1 0)", "(0 1 0)"], "mean_distance_from_Ge_to_its_3_nearest_Sb_Å": [2.842, 2.823, 2.788, 2.796, 2.798], "mean_distance_from_an_empty_site_of_Ga_to_its_neighbours_Å": [2.486, 2.506, 2.529, 2.552, 2.577]}, "barrier_eV": [1.551, 1.679, 1.782, 1.732, 1.68]}, "uniaxial_stress_along_[1 1 0]_unless_another_is_named": {"strain_%": [-1.0, 0.0, 1.0], "stress_GPa": [-0.92, 0.0, 0.87], "volume_change_per_unit_strain": 0.56, "lowest_form": {"direction": ["[0 1 1]", null, "[1 0 -1]"], "mean_distance_from_Ge_to_its_4_nearest_Sb_Å": [2.681, 2.685, 2.691], "mean_distance_from_an_empty_site_of_Ga_to_its_neighbours_Å": [2.313, 2.324, 2.335]}, "saddle": {"direction": ["[1 1 0]", null, "[1 -1 0]"], "mean_distance_from_Ge_to_its_3_nearest_Sb_Å": [2.837, 2.788, 2.799], "mean_distance_from_an_empty_site_of_Ga_to_its_neighbours_Å": [2.514, 2.529, 2.536]}, "barrier_eV": [1.633, 1.782, 1.734]}}, "run_times": ["r²SCAN relaxation and search for lower states of the perfect supercell, in the DFT code (256 atoms): 336 s on 32 vCPUs (Intel Xeon).", "r²SCAN relaxation and search for lower states, in the DFT code (255 atoms): 773 s on 32 vCPUs (AMD EPYC 9755).", "r²SCAN relaxations and searches for lower states under strain of the perfect supercell, in the DFT code, 7 runs (256 atoms): 1,052 to 1,959 s each on 32 vCPUs (AMD EPYC 9755).", "r²SCAN relaxations and searches for lower states under strain, in the DFT code (255 atoms): 4,272 s on 32 vCPUs (Intel Xeon 6975P-C).", "r²SCAN saddle search and search for lower states, in the DFT code (255 atoms): 3,582 s on 32 vCPUs (AMD EPYC 9755).", "r²SCAN saddle searches and searches for lower states under strain, in the DFT code (255 atoms): 26,181 s on 32 vCPUs (Intel Xeon Platinum 8375C).", "HSE06 relaxation and search for lower states of the perfect supercell, in the DFT code (256 atoms): 101 s on one H100.", "HSE06 relaxation and search for lower states, in the DFT code (255 atoms): 112 s on one H100.", "HSE06 saddle search and search for lower states, in the DFT code (255 atoms): 126 s on one H100.", "PBEsol relaxation and search for lower states of the perfect supercell, in the DFT code (256 atoms): 371 s on 32 vCPUs (AMD EPYC 9755).", "PBEsol relaxation and search for lower states, in the DFT code (255 atoms): 378 s on 32 vCPUs (Intel Xeon 6975P-C).", "PBEsol saddle search and search for lower states, in the DFT code (255 atoms): 3,416 s on 32 vCPUs (AMD EPYC 9755)."]}